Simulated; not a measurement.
{"formula": "YRhBi", "space_group": "F-43m", "property": "Bader charges", "method": {"name": "r²SCAN, with Bader's analysis of the density", "program": "our DFT code", "known_error": "In our tests on over 100 crystals, our DFT code's and VASP's mean charges of an element differed by 0.01 e in the median, and by about 0.3 e at most, in perchlorates, where our DFT code's match a calculation with all the electrons."}, "notes": ["A Bader charge is not an oxidation state: in a salt it's usually smaller, and in an alloy it also counts how the atoms share the space.", "Our own script averages the atoms' charges, and gives any maximum of the density on a bond between two like atoms of a non-metal or metalloid to those atoms.", "Electrons between the atoms, as in an electride, count as an atom's unless the density has a maximum there.", "The values leave out spin–orbit coupling."], "caution": "The crystal's structure or ground state is in some doubt; see the notes after the results.", "values": {"mean_charges_e": {"Y": 1.69, "Rh": -1.24, "Bi": -0.45}, "mean_basin_volumes_Å3": {"Y": 16.1, "Rh": 24.8, "Bi": 31.9}}, "structure": {"cell": {"a": 6.631}, "sites": [["Y", "4a", 0, 0, 0], ["Rh", "4c", 0.25, 0.25, 0.25], ["Bi", "4b", 0.5, 0.5, 0.5]], "relaxed_in": "r²SCAN", "starting_structure": "a calculated one from the Open Quantum Materials Database"}, "ground_state": {"method": "r²SCAN", "program": "our DFT code", "energy_above_hull_meV_per_atom": 9, "magnetic_order": "none"}, "notes_on_the_results": {"notes": ["The remaining notes are on the crystal's structure and ground state.", "The crystal lies 9 meV per atom above another structure of this formula, one from our own calculations in space group F-43m too but with its atoms arranged differently."]}, "run_times": {"this_property": ["Our DFT code, r²SCAN single point with Bader charges (3 atoms, 14×14×14 k-mesh): 9 s on 4 vCPUs (Intel Xeon)."]}}